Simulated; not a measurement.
{"step": "CNC(CH2)NC* → CH2CNC* + CN*", "face": "Ni(111)", "about": "Part of a network of reactions for the thermal atomic layer deposition of Ni on itself. The slab was cut from the crystal at rev-vdW-DF2's lattice (a = 3.497 Å), and is 6.1 Å thick, with its lowest 50% of atoms held. It's a magnet in rev-vdW-DF2, with up to 0.7 μB on an atom, and the learned potentials that proposed its structures take no spin. In rev-vdW-DF2's tests of this slab with Cl, CO and an adatom, a finer k-mesh than the energies' moved an energy of adsorption by up to 0.01 eV (0.8%), a wider cell (where the site was the same) by 0.007 eV (0.4%), and more held layers by 0.01 eV (0.6%), where the percentages are of those energies' mean size. r²SCAN+rVV10 makes the clean slab a stronger magnet than rev-vdW-DF2 does (0.81 μB an atom against 0.65), and can stand apart on it: counted from CH₄ and H₂, it puts a C atom 0.48 eV higher, against at most 0.13 on the pure metals without spin.", "method": "Plane-wave PAW DFT in our DFT code. rev-vdW-DF2 made the structures and vibrations, from starts that learned potentials proposed, and r²SCAN+rVV10, optB88-vdW and RPBE are single points on those structures. optB88-vdW is close kin to rev-vdW-DF2, so their agreement shows little, and RPBE has no dispersion, so it binds large fragments too weakly. A star marks what is adsorbed. Each fragment is alone in its cell on a clean face, where a film that grows is crowded and rough. Energies are electronic, with no zero-point energy unless they say so. The slab is Ni64, with its lowest 32 atoms held, in a cell of 0.85 nm² by 22.5 Å, with a dipole correction. Its k-mesh is 2×2 shifted for structures and 3×3 shifted for energies, which are extrapolated from a Gaussian smearing of 0.2 eV. Each energy had a search for lower electronic states. rev-vdW-DF2's also tested for a magnet, and the other methods have spin only where it found one. Wavenumbers are with the slab held still, so by the reduced mass the stretch of a bond to one of its atoms is too low, by up to about half where that atom is much the lighter. Reactants and products are each at their lowest found, and apart, from runs that aren't among those timed here. Atoms count as bonded within 1.22 times the sum of their covalent radii plus 0.1 Å, and hollows of different stacking aren't told apart.", "search": "The learned potential PET-MAD began 18 scans and 40 guesses with the bonds half made, and refined the lowest, which it also tried at 24 other places. Another learned potential climbed from 32 copies of the lowest tops. DFT tried 4 of the lowest paths, and a lower one may exist. Moves between sites and conformers are taken to be faster than the step. One calculator jumped between all these structures, which is the likely cause of any warning on its trajectory's energy.", "known_errors": ["Against 15 barriers of small molecules on Ru, Rh, Ir and NiAl, derived from measurements (three are those of functionals that match molecular beams, one of them RPBE), the mean absolute error was 0.41 eV (46% of the mean size) in rev-vdW-DF2, 0.50 (55%) in r²SCAN+rVV10, 0.35 (39%) in optB88-vdW and 0.16 (18%) in RPBE. On average rev-vdW-DF2 put the 7 from the gas 0.56 eV (77%) too low, the 5 splittings on the surface 0.29 eV (31%) too low and the 3 recombinations 0.28 eV (22%) too high. In rev-vdW-DF2, 29 differences between them of over 0.2 eV (0.87 on average) were 58% off, and 86% had the right sign. So rev-vdW-DF2 missed our pass mark (0.2 eV and 25%, with differences under 50% off and 85% right in sign). RPBE met it. Trends between faces are barely tested. No measured case had a halogen, a precursor or a large ligand, or was on Mo or a silicide.", "A random 162 steps were searched again on PET-MAD alone, about three times as hard and from another seed. In rev-vdW-DF2 its top was over 0.1 eV lower (about 14% of a typical barrier) in 24, and that much higher in 11. Only 10 of the lower ones were converged saddles that lead to the products, and those were at most 0.5 eV lower.", "As a test of the program alone, VASP made r²SCAN+rVV10 single points on the same structures for 1099 steps of smaller fragments without spin. Its barriers differed from our DFT code's by a mean 0.004 eV (0.6% of their mean size), and by at most 0.03."], "outcome": "The top is a saddle that was converged on DFT's forces, with a negative curvature along its mode. DFT relaxations from its two sides gave the structures before and after it. Those could stop at 0.05 eV/Å, so either may be a shelf and no true minimum.", "top_above_the_reactants_eV": {"rev-vdW-DF2": 1.44, "r²SCAN+rVV10": 1.38, "optB88-vdW": 1.5, "RPBE": 1.95, "range": "0.57 eV, 36% of their mean size (0.12 eV without RPBE)"}, "reaction_energy_eV": {"rev-vdW-DF2": 0.76, "r²SCAN+rVV10": 0.4, "optB88-vdW": 0.84, "RPBE": 1.3, "range": "0.90 eV, 109% of their mean size (0.44 eV without RPBE)", "signs": "agree"}, "rates": {"about": "By transition-state theory, at kT/h over the highest in free energy of the top and the two sides, with no tunnelling, diffusion or count of equivalent paths. Where two fragments meet, a constant is per site, and is to be multiplied by both coverages. The adsorbate's atoms vibrate harmonically on a rigid slab, with imaginary modes and those under 50 cm⁻¹ raised to that, which understates the entropy of what is loosely bound.", "°C": [200, 300, 400], "forward": {"rev-vdW-DF2_zero_point_change_to_the_top_eV": -0.12, "rev-vdW-DF2_prefactor_over_the_top_at_300_°C_per_s": "4.8e+12", "log10_rate_constant_per_s": {"rev-vdW-DF2": [-1.5, 1.0, 2.8], "r²SCAN+rVV10": [-0.8, 1.6, 3.3], "optB88-vdW": [-2.1, 0.6, 2.4], "RPBE": [-6.9, -3.4, -0.9], "range": [6.1, 5.0, 4.2], "range_without_RPBE": [1.3, 1.0, 0.9]}}, "backward": {"rev-vdW-DF2_zero_point_change_to_the_top_eV": -0.01, "rev-vdW-DF2_prefactor_over_the_top_at_300_°C_per_s": "9.1e+12", "log10_rate_constant_per_s": {"rev-vdW-DF2": [5.7, 7.0, 7.9], "r²SCAN+rVV10": [2.5, 4.4, 5.7], "optB88-vdW": [6.0, 7.2, 8.1], "RPBE": [6.2, 7.4, 8.2], "range": [3.7, 3.0, 2.5], "range_without_RPBE": [3.5, 2.8, 2.4]}}}, "in_rev-vdW-DF2": {"apart": {"CNC(CH2)NC*": "C to 3 Ni (×2)", "CN*": "C to 3 Ni; N to 3 Ni", "CH2CNC*": "C to 3 Ni (×2); N to 1 Ni; C to 1 Ni"}, "along_the_path": {"before": {"eV_against_the_top_on_the_structures_mesh": -0.49, "parting_C3–N7_Å": 1.41, "bonded": "C to 3 Ni (×2); N to 1 Ni; C to 1 Ni"}, "top": {"eV_against_the_top_on_the_structures_mesh": 0.0, "parting_C3–N7_Å": 1.92, "bonded": "C to 3 Ni (×2); N to 1 Ni; C to 2 Ni; C to 1 Ni"}, "after": {"eV_against_the_top_on_the_structures_mesh": -0.46, "parting_C3–N7_Å": 3.29, "bonded": "C to 3 Ni (×3); N to 1 Ni; C to 1 Ni"}}, "at_the_top": {"bonds_to_the_slab_Å": {"C1–Ni(s)": [1.85, 1.85, 1.96], "N2–Ni(s)": [2.13], "C3–Ni(s)": [1.98, 2.33], "C4–Ni(s)": [2.01], "C8–Ni(s)": [1.9, 1.95, 1.98]}, "own_bonds_Å": {"C1–N2": 1.31, "N2–C3": 1.38, "C3–C4": 1.43, "C4–H5": 1.09, "C4–H6": 1.1, "N7–C8": 1.23}, "bader_charge_e": -1.11, "bader_charges_e": {"C1": 0.2, "N2": -1.09, "C3": 0.34, "C4": -0.1, "H5": 0.07, "H6": 0.07, "N7": -0.99, "C8": 0.39}, "work_function_eV": {"clean": 5.33, "with_it": 5.41}, "d_band_centre_of_the_bonded_atoms_when_clean_eV": -1.46, "moment_of_the_cell_μB": {"clean": 41.45, "with_it": 38.45}, "largest_move_of_a_slab_atom_Å": 0.19, "wavenumbers_cm-1": "356i 125 169 170 205 275 325 333 363 403 428 447 457 546 628 860 881 1014 1240 1282 1387 1642 2993 3080", "structure_Å": "C1 0.00 0.00 1.23; N2 -1.00 -0.30 2.02; C3 -2.27 0.19 1.76; C4 -3.47 -0.49 2.14; H5 -4.30 0.14 2.49; H6 -3.35 -1.43 2.69; N7 -2.39 2.03 2.32; C8 -2.35 2.78 1.35; Ni(s) -1.22 -0.89 -0.02; Ni(s) 1.30 -0.78 0.16; Ni(s) 0.12 1.39 0.01; Ni(s) -2.44 1.25 0.09; Ni(s) -3.70 -0.82 0.18; Ni(s) -3.64 3.51 0.07; Ni(s) -1.17 3.53 0.07"}}, "run_times": ["a search for a fragment's poses with the learned potential PET-MAD (72 atoms): 586 s on 16 vCPUs (Intel Xeon).", "a search for a step's saddles with the learned potential PET-MAD (72 atoms): 877 s on 16 vCPUs (Intel Xeon).", "rev-vdW-DF2 search for a saddle and its ends in our DFT code, with the learned potential PET-MAD choosing the steps, 2 runs (72 atoms): 1,178 to 1,786 s each on 16 vCPUs (Intel Xeon).", "rev-vdW-DF2 relaxation of a slab in our DFT code (64 atoms): 78 s on 16 vCPUs (AMD EPYC).", "rev-vdW-DF2 single point on a slab in our DFT code, with a search for lower electronic states, 3 runs (64 to 72 atoms): 145 to 168 s each on 16 vCPUs (AMD EPYC, Intel Xeon).", "r²SCAN+rVV10 single point on a slab in our DFT code, with a search for lower electronic states, 2 runs (64 to 72 atoms): 550 to 569 s each on 16 vCPUs (AMD EPYC, Intel Xeon).", "optB88-vdW single point on a slab in our DFT code, with a search for lower electronic states, 2 runs (64 to 72 atoms): 158 to 694 s each on 16 vCPUs (AMD EPYC, Intel Xeon).", "RPBE single point on a slab in our DFT code, with a search for lower electronic states, 2 runs (64 to 72 atoms): 188 to 316 s each on 16 vCPUs (AMD EPYC, Intel Xeon).", "searches for saddles and their ends with a learned potential, and not DFT (72 atoms): 11 s on one shared H100.", "rev-vdW-DF2 force constants of an adsorbate by finite differences in our DFT code, 2 runs (72 atoms): 581 to 777 s each on 16 vCPUs (AMD EPYC)."]}